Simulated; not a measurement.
{"formula": "LaPdPtZn2", "space_group": "Imm2", "property": "Bader charges", "method": {"name": "r²SCAN, with Bader's analysis of the density", "program": "our DFT code", "known_error": "In our tests on over 100 crystals, our DFT code's and VASP's mean charges of an element differed by 0.01 e in the median, and by about 0.3 e at most, in perchlorates, where our DFT code's match a calculation with all the electrons."}, "notes": ["Sites are numbered by element in the order of the structure's list, and are given only where an element's atoms differ by 0.05 e or more.", "A Bader charge is not an oxidation state: in a salt it's usually smaller, and in an alloy it also counts how the atoms share the space.", "Our own script averages the atoms' charges, and gives any maximum of the density on a bond between two like atoms of a non-metal or metalloid to those atoms.", "Electrons between the atoms, as in an electride, count as an atom's unless the density has a maximum there.", "The values leave out spin–orbit coupling."], "structure": {"cell": {"a": 3.93, "b": 4.146, "c": 11.806}, "sites": [["La", "2a", 0, 0, 0], ["Pd", "2b", 0, 0.5, 0.2609], ["Pt", "2a", 0, 0, 0.4145], ["Zn", "2a", 0, 0, 0.629], ["Zn", "2b", 0, 0.5, 0.7601]], "relaxed_in": "r²SCAN", "starting_structure": "a calculated one from the Alexandria database"}, "values": {"mean_charges_e": {"La": 1.58, "Pd": -0.57, "Pt": -1.22, "Zn": 0.1}, "charges_of_unlike_sites_e": {"Zn1": -0.02, "Zn2": 0.22}, "mean_basin_volumes_Å3": {"La": 21.2, "Pd": 20.6, "Pt": 23.5, "Zn": 15.4}}, "ground_state": {"method": "r²SCAN", "program": "our DFT code", "energy_above_hull_meV_per_atom": 99, "magnetic_order": "none"}, "run_times": {"this_property": ["Our DFT code, r²SCAN single point with Bader charges (5 atoms, 972 k-points): 78 s on 4 vCPUs (Intel Xeon)."]}}